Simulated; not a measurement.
{"formula": "Sc4Ni3Ga", "space_group": "R-3m", "property": "plasma frequency and Fermi velocity", "method": {"name": "r²SCAN", "program": "The DFT code and BoltzTraP2 26.3.1", "known_error": "In our tests on 28 metals, its plasma frequencies missed the measured ones by 13% in the median and were mostly too high, most of all in the magnets Fe and FeSn, at 1.7 and 2.6 times the measured."}, "notes": ["BoltzTraP2 interpolated the bands from 1248 irreducible k-points. The sums over the Fermi surface are at 300 K, without spin–orbit coupling. The plasma frequency is Drude's, unscreened. All electrons are taken to have one mean free path λ, which isn't calculated. Correlations that make electrons heavier are left out."], "structure": {"cell": {"a": 4.524, "c": 22.148}, "sites": [["Sc", "6c", 0, 0, 0.12], ["Sc", "6c", 0, 0, 0.371], ["Ni", "3a", 0, 0, 0], ["Ni", "6c", 0, 0, 0.2463], ["Ga", "3b", 0, 0, 0.5]], "relaxed_in": "r²SCAN", "starting_structure": "a calculated one from the Alexandria database"}, "values": {"plasma_frequency_eV": 4.34, "rms_fermi_velocity_1e5_m_per_s": 4.79, "resistivity_times_mean_free_path_1e-16_ohm_m2": 12.9, "lowest_plasma_frequency_eV": 4.0, "highest_plasma_frequency_eV": 4.5, "resistivity_times_mean_free_path_along_best_axis_1e-16_ohm_m2": 12.1, "resistivity_times_mean_free_path_along_worst_axis_1e-16_ohm_m2": 15.1}, "ground_state": {"method": "r²SCAN", "program": "dft", "energy_above_hull_meV_per_atom": 23, "magnetic_order": "none"}, "notes_on_the_results": {"notes": ["The plasma frequency is 4.50 eV in the ab plane and 4.00 along c, with a root mean square of 4.34. On their own k-mesh, these sums have 0.51 states per eV and atom at the Fermi level.", "The resistivity times λ is 12.1 × 10⁻¹⁶ Ω m² in the ab plane and 15.1 along c, with a harmonic mean of 12.9."]}, "run_times": {"this_property": ["r²SCAN single point with band energies, 2 runs (8 atoms, 392 k-points): 14 s (bands at 58 k-points) and 19 s (bands at 169 k-points) on 4 vCPUs (AMD EPYC).", "r²SCAN single point with band energies, 5 runs (8 atoms, 392 k-points): from 10 s (bands at 320 k-points) to 22 s (bands at 1,248 k-points) on 16 vCPUs (AMD EPYC), summing to 69 s.", "BoltzTraP2, band interpolation and Boltzmann transport, 4 runs (8 atoms, 5 bands): from 4 s (58 irreducible k-points) to 10 s (1,248 irreducible k-points) on 4 vCPUs (Intel Xeon), summing to 24 s.", "Together these used 22 vCPU-minutes."]}}